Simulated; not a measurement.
{"formula": "Li2CaTiO4", "space_group": "I-42m", "property": "band gap", "method": {"name": "HSE06, without phonons or spin–orbit coupling, but for the values that name the coupling", "program": "dft"}, "notes": ["Coordinates of k are in the reciprocal axes of the conventional cell."], "structure": {"cell": {"a": 5.171, "c": 6.644}, "sites": [["Li", "4d", 0, 0.5, 0.25], ["Ca", "2a", 0, 0, 0], ["Ti", "2b", 0, 0, 0.5], ["O", "8i", 0.2079, 0.2079, 0.3485]], "relaxed_in": "r²SCAN", "starting_structure": "a calculated one, made by putting other elements into a structure from the Materials Project or the Crystallography Open Database and relaxing it with the learned potential PET-OMat"}, "values": {"band_gap_eV": 6.25, "gap_type": "direct", "valence_top_at": "zone-boundary point k = (0, 0, 1)", "conduction_bottom_at": "zone-boundary point k = (0, 0, 1)", "least_direct_gap_eV": 6.25, "band_gap_with_spin_orbit_eV": 6.24}, "ground_state": {"method": "r²SCAN", "program": "dft", "energy_above_hull_meV_per_atom": 25, "band_gap_eV": 4.98, "magnetic_order": "none"}, "notes_on_the_results": {"notes": ["The conduction bands are as low at a point near k = (0.11, 0, 1), to within 0.01 eV.", "The gap with spin–orbit coupling is HSE06's, less the 0.01 eV that the coupling takes from the gap in r²SCAN on this structure."], "on_the_method": {"known_error": "In our tests on 35 oxides of early transition metals to which it gave over 4 eV, HSE06's gap was always wider than the measured one, mostly an edge of absorption, by 1.0 eV on average."}}, "run_times": {"this_property": ["HSE06 single point with band energies (8 atoms, 75 k-points, bands at 5 k-points): 7 s on 16 vCPUs (AMD EPYC).", "r²SCAN+SOC single point with band energies (8 atoms, 5×5×5 k-mesh, with a search for the band edges over many further k-points): 9 s on 16 vCPUs (Intel Xeon).", "Together these used 4.3 vCPU-minutes.", "Of these, the runs added for a study of the band edges with spin–orbit coupling (methods run: r²SCAN+SOC) used 2.4 vCPU-minutes.", "A calculation may also rest on runs that weren't added for it."]}}